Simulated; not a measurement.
{"formula": "Ti2NiRuSb2", "space_group": "I-42d", "property": "Seebeck coefficient against doping and temperature", "of": {"carriers": "holes"}, "method": {"name": "Boltzmann equation at a constant relaxation time, on r²SCAN's bands with spin–orbit coupling", "program": "The DFT code and BoltzTraP2 26.3.1", "known_error": "In our tests on 18 doped crystals with gaps under 1 eV in r²SCAN, it missed 76 measured coefficients by 24 μV/K in the median, and nine in ten by under 100."}, "notes": ["BoltzTraP2 interpolated the bands from 82 k-points that symmetry leaves distinct, and misses further points near the edges by about 2 meV.", "In an intermetallic compound of a transition metal, HSE06 can make the gap far too wide.", "Each mass is that of one parabolic band with as many holes and the same conductivity or Seebeck coefficient. Those are of the holes alone, and count the undoped crystal's own among them.", "The values without an axis are for grains of all orientations side by side.", "While one sign of carrier conducts, the coefficient depends on how the relaxation time changes with energy, and not on its length. The second set of values has scattering in proportion to the density of states, which in doped crystals missed measurements by more, nearly always falling short, and sometimes had the wrong sign.", "Doping only moves the Fermi level in the static crystal's bands, which is crude at 10²¹ per cm³. Phonon drag and polarons are left out, and whether the crystal can be so doped or so heated isn't calculated."], "caution": "Some of these results are doubtful; see the notes after them.", "structure": {"cell": {"a": 6.019, "c": 12.003}, "sites": [["Ti", "8d", 0.2546, 0.25, 0.125], ["Ni", "4a", 0, 0, 0], ["Ru", "4b", 0, 0, 0.5], ["Sb", "8d", 0.7622, 0.25, 0.125]], "relaxed_in": "r²SCAN", "starting_structure": "a calculated one from the Open Quantum Materials Database"}, "values": {"net_doping_per_cm3": [1e+18, 1e+19, 1e+20, 1e+21], "seebeck_coefficient_microvolt_per_K": {"300 K": [497, 305, 152, 82], "600 K": [178, 440, 282, 152], "900 K": [-2, 116, 341, 199]}, "seebeck_coefficient_with_scattering_by_density_of_states_microvolt_per_K": {"300 K": [405, 214, 66, 8], "600 K": [213, 318, 152, 34], "900 K": [-22, 65, 205, 75]}, "seebeck_coefficient_by_axis_microvolt_per_K": {"a": {"300 K": [500, 308, 153, 83], "600 K": [123, 436, 283, 154], "900 K": [-51, 70, 338, 202]}, "c": {"300 K": [490, 298, 152, 81], "600 K": [316, 448, 281, 148], "900 K": [139, 238, 348, 194]}}, "conductivity_over_relaxation_time_1e18_per_ohm_m_s": {"300 K": [0.028, 0.27, 2.4, 20], "600 K": [0.065, 0.23, 2.1, 18], "900 K": [0.57, 0.59, 1.8, 15]}, "conductivity_over_relaxation_time_by_axis_1e18_per_ohm_m_s": {"a": {"300 K": [0.027, 0.27, 2.5, 20], "600 K": [0.069, 0.23, 2.1, 18], "900 K": [0.64, 0.64, 1.8, 15]}, "c": {"300 K": [0.029, 0.28, 2.4, 21], "600 K": [0.056, 0.23, 2.1, 18], "900 K": [0.44, 0.49, 1.8, 15]}}, "undoped_seebeck_coefficient_microvolt_per_K": {"300 K": 17, "600 K": -8, "900 K": -16}, "undoped_seebeck_coefficient_with_scattering_by_density_of_states_microvolt_per_K": {"300 K": 375, "600 K": 82, "900 K": -32}, "undoped_seebeck_coefficient_by_axis_microvolt_per_K": {"a": {"300 K": -81, "600 K": -68, "900 K": -64}, "c": {"300 K": 269, "600 K": 162, "900 K": 126}}, "undoped_conductivity_over_relaxation_time_1e18_per_ohm_m_s": {"300 K": 0.0002, "600 K": 0.061, "900 K": 0.57}, "undoped_conductivity_over_relaxation_time_by_axis_1e18_per_ohm_m_s": {"a": {"300 K": 0.00022, "600 K": 0.068, "900 K": 0.64}, "c": {"300 K": 0.00017, "600 K": 0.049, "900 K": 0.43}}, "undoped_carriers_of_each_sign_per_cm3": {"300 K": 3800000000000000.0, "600 K": 1.4e+18, "900 K": 1.5e+19}, "fermi_level_below_the_valence_band_top_eV": {"300 K": [-0.08, -0.02, 0.07, 0.21], "600 K": [-0.2, -0.12, 0.01, 0.17], "900 K": [-0.23, -0.21, -0.08, 0.12]}, "conductivity_mass_in_electron_masses": {"300 K": [1.0, 1.0, 1.2, 1.4], "600 K": [1.3, 1.3, 1.3, 1.6], "900 K": [1.6, 1.6, 1.6, 1.9]}, "seebeck_mass_in_electron_masses": {"300 K": [1.0, 1.1, 1.3, 2.9], "600 K": [1.8, 1.9, 2.1, 3.1], "900 K": [2.6, 2.6, 2.7, 3.2]}, "highest_power_factor_over_relaxation_time_1e10_W_per_m_K2_s": {"300 K": 14, "600 K": 40, "900 K": 60}, "doping_at_that_power_factor_per_cm3": {"300 K": 1e+21, "600 K": 1e+21, "900 K": 1e+21}, "seebeck_coefficient_at_that_power_factor_microvolt_per_K": {"300 K": 82, "600 K": 152, "900 K": 199}, "with_a_coefficient_of_at_least_100_microvolt_per_K": {"highest_power_factor_over_relaxation_time_1e10_W_per_m_K2_s": {"300 K": 9.8}, "doping_at_that_power_factor_per_cm3": {"300 K": 4e+20}, "seebeck_coefficient_at_that_power_factor_microvolt_per_K": {"300 K": 101}}, "gap_of_these_bands_eV": 0.47}, "ground_state": {"method": "r²SCAN", "program": "dft", "energy_above_hull_meV_per_atom": 0, "magnetic_order": "none"}, "notes_on_the_results": {"notes": ["The undoped crystal's own electrons and holes change the coefficient by 10 μV/K or more up to 10¹⁹ per cm³ at 600 K and up to 10²⁰ at 900 K, and the second set's often at heavier doping and lower temperature too. Those values, of which some even have their sign reversed, hang on the gap, and on giving electrons and holes the same relaxation time. HSE06 gives these bands a gap of 0.75 eV.", "The bands have a gap of 0.47 eV, against a gap of 0.48 eV without spin–orbit coupling.", "Within 0.3 eV of their top, the valence bands have maxima at Γ (one valley), at Γ (one valley, 0.13 eV lower), at Γ (one valley, 0.21 eV lower) and at the zone-boundary point k = (0.5, 0.5, 0.5) (2 valleys, 0.26 eV lower). Here k is in the reciprocal axes of the conventional cell. Valleys with a barrier of under 15 meV between them count as one.", "The undoped values hang on the gap, and the coefficient above all on the assumption that electrons and holes have the same relaxation time. At 600 K the two sets disagree even in its sign, so the bands alone don't settle it. At 300 K they hold only for a perfect crystal, since a real one's defects can outnumber so few carriers.", "The highest power factor is sought among the dopings of 10¹⁷ to 10²¹ per cm³ that give the coefficient the carriers' own sign, and leave the Fermi level within 0.5 eV of the gap. At 300, 600 and 900 K it is still rising at one of those limits. At 300 K its coefficient is under 100 μV/K in size, so the carriers' own conduction of heat would leave a poor thermoelectric.", "The remaining notes are on the crystal's structure and ground state.", "Without spin–orbit coupling, a narrow gap in r²SCAN of a compound of Sb, Te, Hg or Tl can be too wide as well as too narrow."]}, "run_times": {"this_property": ["r²SCAN+SOC single point with band energies, 3 runs (12 atoms, 5×5×5 k-mesh): from 21 s (bands at 27 k-points) to 37 s (bands at 76 k-points) on 16 vCPUs, summing to 94 s.", "BoltzTraP2, band interpolation and Boltzmann transport (12 atoms, 34 bands, 82 irreducible k-points): 9 s on 4 vCPUs (Intel Xeon).", "BoltzTraP2, band interpolation and search for valleys (12 atoms, 34 bands, 82 irreducible k-points): 2 s on 4 vCPUs (Intel Xeon).", "Together these used 26 vCPU-minutes."]}}